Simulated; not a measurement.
{"step": "Ti(CH3)(NH3)Cl3* → Ti(CH3)Cl3* + NH3*", "face": "TiN(100)", "about": "Part of a network of reactions for the thermal atomic layer deposition of TiN on itself. The slab was cut from the crystal at rev-vdW-DF2's lattice (a = 4.230 Å), and is 6.4 Å thick, with its lowest 50% of atoms held and N and Ti outermost. In rev-vdW-DF2 it had the lowest surface energy of 6 endings with the film's own formula, of 6 low-index faces that aren't polar, each in its smallest cell. In rev-vdW-DF2's tests of this slab with Cl, CO and an adatom, a finer k-mesh than the energies' moved an energy of adsorption by up to 0.03 eV (1.4%), a wider cell (where the site was the same) by 0.010 eV (0.5%), and more held layers by 0.12 eV (6.2%), where the percentages are of those energies' mean size. Its low work function can bring the program's warning of density in the vacuum, but 7.5 Å more vacuum moved the energies of NH₃, NH₂ and Br by under 0.001 eV (0.1% of their binding). Vibrations are taken on a rigid slab, so by the reduced mass the stretch of a bond to one of its N, other than H's, can be a quarter or more too low.", "method": "Plane-wave PAW DFT in our DFT code. rev-vdW-DF2 made the structures and vibrations, from starts that learned potentials proposed, and r²SCAN+rVV10, optB88-vdW and RPBE are single points on those structures. optB88-vdW is close kin to rev-vdW-DF2, so their agreement shows little, and RPBE has no dispersion, so it binds large fragments too weakly. A star marks what is adsorbed. Each fragment is alone in its cell on a clean face, where a film that grows is crowded and rough. Energies are electronic, with no zero-point energy unless they say so. The slab is Ti48N48, with its lowest 48 atoms held, in a cell of 1.07 nm² by 25 Å, with a dipole correction. Its k-mesh is 2×2 shifted for structures and 3×3 for energies, which are extrapolated from a Gaussian smearing of 0.2 eV. Each energy had a search for lower electronic states. rev-vdW-DF2's also tested for a magnet, and the other methods have spin only where it found one. Wavenumbers are with the slab held still, so by the reduced mass the stretch of a bond to one of its atoms is too low, by up to about half where that atom is much the lighter. Reactants and products are each at their lowest found, and apart, from runs that aren't among those timed here. For a metal complex that any cycle doses, a whole silane, H2, O2, O3 and N2O, that is only among the forms in which it lands from the gas. Atoms count as bonded within 1.22 times the sum of their covalent radii plus 0.1 Å, and hollows of different stacking aren't told apart.", "search": "The learned potential PET-MAD began 18 scans and 40 guesses with the bonds half made, and refined the lowest, which it also tried at 24 other places. Another learned potential climbed from 32 copies of the lowest tops. DFT tried 1 of the lowest paths, and a lower one may exist. Moves between sites and conformers are taken to be faster than the step. One calculator jumped between all these structures, which is the likely cause of any warning on its trajectory's energy.", "known_errors": ["Against 15 barriers of small molecules on Ru, Rh, Ir and NiAl, derived from measurements (three are those of functionals that match molecular beams, one of them RPBE), the mean absolute error was 0.41 eV (46% of the mean size) in rev-vdW-DF2, 0.50 (55%) in r²SCAN+rVV10, 0.35 (39%) in optB88-vdW and 0.16 (18%) in RPBE. On average rev-vdW-DF2 put the 7 from the gas 0.56 eV (77%) too low, the 5 splittings on the surface 0.29 eV (31%) too low and the 3 recombinations 0.28 eV (22%) too high. In rev-vdW-DF2, 29 differences between them of over 0.2 eV (0.87 on average) were 58% off, and 86% had the right sign. So rev-vdW-DF2 missed our pass mark (0.2 eV and 25%, with differences under 50% off and 85% right in sign). RPBE met it. Trends between faces are barely tested. No measured case had a halogen, a precursor or a large ligand, or was on Mo or a silicide.", "In all 26 whole reactions that were checked against tabulated enthalpies (of metal halides, carbonyls and RuO₄), all four methods put the way from the gaseous precursor to the film too far uphill, by a mean 1.6 to 1.9 eV a molecule (47% to 57% of the mean size). Their spread doesn't show this error, and how it's shared among the steps is unknown.", "A random 162 steps were searched again on PET-MAD alone, about three times as hard and from another seed. In rev-vdW-DF2 its top was over 0.1 eV lower (about 14% of a typical barrier) in 24, and that much higher in 11. Only 10 of the lower ones were converged saddles that lead to the products, and those were at most 0.5 eV lower.", "As a test of the program alone, VASP made r²SCAN+rVV10 single points on the same structures for 1099 steps of smaller fragments without spin. Its barriers differed from our DFT code's by a mean 0.004 eV (0.6% of their mean size), and by at most 0.03."], "outcome": "On the lowest proposed path DFT couldn't converge this step's saddle, so the barrier is only an estimate, which may be too high or too low. The top is no stationary point: DFT relaxed it with its reacting coordinates held where PET-MAD's path was highest, and with springs on any other bond within the adsorbate that was about to part. ", "reaction_energy_eV": {"rev-vdW-DF2": -0.01, "r²SCAN+rVV10": 0.03, "optB88-vdW": 0.0, "RPBE": 0.07, "range": "0.08 eV, of values near zero (0.04 eV without RPBE)", "signs": "too near zero to tell"}, "in_rev-vdW-DF2": {"apart": {"Ti(CH3)(NH3)Cl3*": "Ti to 1 N and 4 Ti; C to 1 Ti; H to 1 Ti; Cl to 1 Ti (×3)", "Ti(CH3)Cl3*": "Ti to 1 N and 4 Ti; C to 1 Ti; Cl to 1 Ti (×3)", "NH3*": "N to 1 Ti"}, "at_the_top": {"bonds_to_the_slab_Å": {"Ti1–N(s)": [1.93], "Ti1–Ti(s)": [2.92, 2.98, 2.99, 3.01], "C2–Ti(s)": [2.42], "Cl6–Ti(s)": [2.52], "Cl7–Ti(s)": [2.51], "Cl8–Ti(s)": [2.52]}, "own_bonds_Å": {"Ti1–C2": 2.22, "Ti1–Cl6": 2.38, "Ti1–Cl7": 2.42, "Ti1–Cl8": 2.38}, "bader_charge_e": -0.83, "bader_charges_e": {"Ti1": 1.7, "C2": -0.52, "Cl6": -0.65, "Cl7": -0.67, "Cl8": -0.65, "N9": -1.02}, "work_function_eV": {"clean": 3.17, "with_it": 4.53}, "d_band_centre_of_the_bonded_atoms_when_clean_eV": 0.79, "largest_move_of_a_slab_atom_Å": 0.17, "wavenumbers_cm-1": "28i 36 54 65 88 93 96 123 152 161 172 174 185 190 211 241 243 260 271 342 358 421 485 593 968 1166 1348 1374 1604 1609 2837 2947 3005 3360 3484 3492", "structure_Å": "Ti1 0.00 0.00 2.00; C2 -2.14 -0.43 2.42; H3 -2.94 0.33 2.41; H4 -1.70 -0.33 3.44; H5 -2.58 -1.44 2.42; Cl6 0.42 -2.29 2.49; Cl7 2.33 0.46 2.49; Cl8 -0.50 2.27 2.48; N9 2.04 3.38 4.77; H10 1.95 2.77 3.95; H11 3.02 3.68 4.83; H12 1.48 4.21 4.61; Ti(s) -2.08 -0.42 0.00; Ti(s) 0.48 -2.14 -0.03; Ti(s) -0.38 2.16 -0.03; Ti(s) 2.19 0.44 -0.02; N(s) 0.05 0.01 0.07"}}, "notes_on_the_results": {"doubts": ["The minimum just after the top lies 0.25 eV below the products apart, so the way back from there is that much higher."]}, "run_times": ["a search for a fragment's poses with the learned potential PET-MAD (108 atoms): 1,045 s on 16 vCPUs (Intel Xeon).", "a search for a step's saddles with the learned potential PET-MAD (108 atoms): 1,739 s on 16 vCPUs (AMD EPYC).", "rev-vdW-DF2 search for a saddle and its ends in our DFT code, with the learned potential PET-MAD choosing the steps (108 atoms): 1,706 s on 16 vCPUs (AMD EPYC).", "rev-vdW-DF2 relaxation of a slab in our DFT code (96 atoms): 72 s on 16 vCPUs (Intel Xeon).", "rev-vdW-DF2 single point on a slab in our DFT code, with a search for lower electronic states, 3 runs (96 to 108 atoms): 53 to 363 s each on 16 vCPUs (AMD EPYC, Intel Xeon).", "r²SCAN+rVV10 single point on a slab in our DFT code, with a search for lower electronic states, 2 runs (96 to 108 atoms): 141 to 511 s each on 16 vCPUs (AMD EPYC, Intel Xeon).", "optB88-vdW single point on a slab in our DFT code, with a search for lower electronic states, 2 runs (96 to 108 atoms): 53 to 57 s each on 16 vCPUs (AMD EPYC).", "RPBE single point on a slab in our DFT code, with a search for lower electronic states, 2 runs (96 to 108 atoms): 82 to 125 s each on 16 vCPUs (AMD EPYC, Intel Xeon).", "searches for saddles and their ends with a learned potential, and not DFT (108 atoms): 51 s on one shared H100.", "rev-vdW-DF2 force constants of an adsorbate by finite differences in our DFT code, 2 runs (108 atoms): 574 to 884 s each on 16 vCPUs (AMD EPYC)."]}